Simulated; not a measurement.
{"subject": "A step of wet etching: the Si–N bond of SiF₃–NHSiH₃, attacked in water by H₃O⁺ (hydrolysis), with 1 further water molecule", "context": "The cluster is a free molecule that stands for one site of silicon nitride, with no lattice to hold it. The etchant is met in acid baths. Clusters and etchants are crossed systematically, so this needn't be a workable etch, and one step's rate isn't a film's etch rate.", "cluster_smiles": "F[Si:1](F)(F)[NH:2][SiH3]", "etchant_smiles": "[OH3+:3]", "numbered_atoms": "1 is the centre, 2 leaves it, and 3 or an atom like it attacks. Protons on N, O, S and halogens are free to move, so the names are of the starting forms.", "total_charge": 1, "method": {"search": "A learned potential (OrbMol-v2), with a correction for the solvent that we fitted to DFT, searched at random for the complexes, intermediates and saddles, with protons passing directly or by way of the other molecules. It kept only paths on which the named etchant breaks the named bond, though a water may bind the centre too, and which leave the cluster's other bonds whole. So an attack by another of the molecules, on another bond or on a capping group may be faster. Most of that search ran on a quicker network that we taught to copy the potential, which then refined the lowest. All structures are closed shells, so no path by way of radicals, or of the solid's own electrons and holes, was searched.", "structures_and_vibrations": "B3LYP-D4 in PySCF, in a C-PCM continuum of water with SMD's radii (but at least 2 Å for metals), then converged the lowest candidates, followed each saddle downhill to both its ends by relaxations in short steps, and gave the vibrations, by differences of its forces. Its basis is def2-SVP on H to F, and def2-TZVP on heavier atoms without the main groups' f functions, with diffuse functions on N, chalcogens and halogens. Every structure, vibration and energy here is from DFT or beyond. ", "energies": "Final energies are single points by PySCF, in the def2-TZVPD basis with density fitting, in SMD's continuum of water at 25 °C, with SMD18's radii for Br and I and at least 2 Å for each metal. Elements past Kr have def2's scalar-relativistic core potentials, and there is no other relativity, no spin–orbit coupling and no counterpoise correction. The second continuum is C-PCM, with 1.2 times the van der Waals radii (1.32 Å for H, and at least 2.4 Å for metals) and no surface tensions. The values in a vacuum are on the same structures. There most ions with two or more negative charges don't bind their last electrons, which only the basis holds in. CCSD(T) is a composite estimate of its basis limit in a vacuum, with ωB97M-V's solvation energy added: Hartree–Fock in quadruple zeta, MP2's correlation extrapolated from triple and quadruple zeta (both by PySCF), and Psi4's DLPNO-CCSD(T) less its local MP2 in triple zeta, with its normal cut-offs, but for a tight one on pairs and looser ones on triples. The bases are jun-cc-pV(n+d)Z for H, B to F and Al to Cl, cc-pwCVnZ for the d block, and aug-cc-pwCVnZ less its highest diffuse shell for the heavier p block, with core potentials from Cu on. The d block's outer cores and the heavier p block's d shells are correlated, and other cores are frozen. On 14 small reactions of ours, the local approximation was 0.014 eV (0.6% of their mean size) from canonical CCSD(T) on average, and at most 0.04 eV (3%), and bound every complex a little too weakly.", "charges_and_bond_orders": "Charges, Wiberg's bond orders (both in intrinsic atomic orbitals) and frontier levels are ωB97M-V's in SMD. Atoms are numbered by their lines in that point's own structure, and angles are in degrees.", "free_energies": "A free energy adds to each method's energy the zero-point and thermal terms of a rigid rotor and harmonic oscillator, with Grimme's free-rotor entropy for soft modes, at 1 mol/L. Each state is the lowest arrangement that was found for it, with no symmetry number or entropy of conformers, so values are for one bond. Changes of conformer and of hydrogen bonds, the moves of protons away from an intermediate's centre or within the reactants' and products' complexes, and a metal's uptake of water are all taken to be fast.", "barriers_and_rates": "The barrier is the largest rise in free energy along the path, from the separate reactants, their complex, or any intermediate that is reached before that rise's top. B3LYP-D4, with estimated thermal terms, judges which minima off the path are so reached. But where such a minimum seemed deep enough to raise the barrier, and its way in lay within about 30 kJ/mol of that top, ωB97M-V at 25 °C settles it for all methods. Every method's barrier is along the path that is lowest by ωB97M-V, which needn't be its own lowest. Rates are Eyring's, with no tunnelling or recrossing. The continuum is that of pure water at 25 °C at every temperature, which is a rough stand-in for a hot or concentrated bath, and its own entropy is counted in the energy. Bringing molecules together costs a gas's entropy here, so a barrier from the separate reactants probably grows too fast with temperature, by roughly 15 kJ/mol in 100 K, and these rates give no reliable activation energy."}, "known_errors": "These calculations missed their check against measurements, in every method. On 31 measured rates of molecules in water, ωB97M-V's barriers are 13 kJ/mol (17%) off on average, which is over a hundredfold in rate. It orders 49 of 53 clearly different pairs of molecules' rates rightly, but its differences are about as far off as the measured ones are large. Against 19 etch rates of Si, Ge and their compounds, each taken as one site's barrier, it's 27 kJ/mol (30%) off, and orders only 16 of 21 clear pairs rightly, so it doesn't predict selectivities. Its 22 activation energies are 30 kJ/mol (51%) too low on average. No molecule tested an oxidation, fluoride's attack on Si, or any bond of Si or Ge but Si–O, and nothing tested HfO₂, ZrO₂, a low-k film or any III–V compound but AlN. For Si–N bonds, ωB97M-V's barriers are 38 kJ/mol (40%) too low on average against six etch rates of silicon nitride, and they wrongly make it faster than silica in dilute HF. The continuum alone hydrates a small ion too weakly, so with few waters the separate reactants lie too high, by tens of kJ/mol where there are none, and the levels above them are too low. The barrier can still be much higher, with so little water to carry a proton or hydrate the group that leaves. Water's own path also runs in such a bath, so a barrier above water's doesn't mean that this etchant slows the step. In our own tests, three new searches in place of the one, with an earlier and less thorough way of following them up, moved 102 barriers by 4 kJ/mol (6%) on average, 13 of them by over 10, and by at most 26. Converging and vibrating the structures again in a triple-zeta basis on every atom moved 21 smaller cases' barriers by 1.2 kJ/mol (1.4%) on average, and by at most 4. The forces leave out the grid's response. Adding it, on a finer grid, moved 34 structures' free energies by 0.3 kJ/mol on average (0.4% of a typical barrier), and by at most 3.", "separate_reactants": {"about": "The zero of every level is the cluster alone at 1 mol/L, and the etchant together with its waters at 1 mol/L, each in the continuum.", "cluster": {"centre": "Si2", "centre's_charge": 2.09, "centre's_neighbours": [{"atoms": "Si2–N5", "group": "NH(Si), which leaves", "length_ang": 1.665, "bond_order": 0.86, "charge": -1.22, "hydrogen_bonds_accepted": 0}, {"atoms": "Si2–F1", "group": "F", "length_ang": 1.595, "bond_order": 0.65, "charge": -0.57, "hydrogen_bonds_accepted": 0, "angle_from_the_leaving_atom": 115}, {"atoms": "Si2–F3", "group": "F", "length_ang": 1.59, "bond_order": 0.65, "charge": -0.57, "hydrogen_bonds_accepted": 0, "angle_from_the_leaving_atom": 111}, {"atoms": "Si2–F4", "group": "F", "length_ang": 1.592, "bond_order": 0.65, "charge": -0.57, "hydrogen_bonds_accepted": 0, "angle_from_the_leaving_atom": 113}], "highest_filled_eV": -10.574, "lowest_empty_eV": 0.729, "imaginary_modes_counted_as_real_per_cm": ["52i"]}, "etchant_with_its_waters": {"molecules": "H₃O⁺ + H₂O", "highest_filled_eV": -13.067}}, "mechanism": "associative: the centre takes a new group, and the bond breaks afterwards", "lowest_path_found": [{"point": "the reactants' complex", "molecules": "Si₂H₄NF₃ + H₃O⁺ + H₂O", "free_energy_at_25_C_kJ_per_mol": {"ωB97M-V": 32.3, "PBE0-D3(BJ)": 29.5, "r²SCAN-D4": 31.0, "LC-ωPBE-D3(BJ)": 30.7, "CCSD(T)": 34.2, "ωB97M-V in C-PCM": 39.6}, "energy_without_thermal_terms_by_ωB97M-V_kJ_per_mol": -11.4, "centre": "Si2", "centre's_charge": 2.08, "centre's_neighbours": [{"atoms": "Si2–N5", "group": "NH(Si), which leaves", "length_ang": 1.665, "bond_order": 0.86, "charge": -1.22, "hydrogen_bonds_accepted": 0}, {"atoms": "Si2–F1", "group": "F", "length_ang": 1.59, "bond_order": 0.66, "charge": -0.57, "hydrogen_bonds_accepted": 0, "angle_from_the_leaving_atom": 112}, {"atoms": "Si2–F3", "group": "F", "length_ang": 1.593, "bond_order": 0.65, "charge": -0.57, "hydrogen_bonds_accepted": 0, "angle_from_the_leaving_atom": 116}, {"atoms": "Si2–F4", "group": "F", "length_ang": 1.597, "bond_order": 0.64, "charge": -0.56, "hydrogen_bonds_accepted": 1, "angle_from_the_leaving_atom": 111}], "imaginary_modes_counted_as_real_per_cm": ["72i"]}, {"point": "saddle 1", "what": "Between the two ends of its descents, Si2–O7 forms.", "unstable_mode_per_cm": "72i", "that_mode_mostly_changes": ["Si2–O7"], "free_energy_at_25_C_kJ_per_mol": {"ωB97M-V": 54.7, "PBE0-D3(BJ)": 55.3, "r²SCAN-D4": 57.2, "LC-ωPBE-D3(BJ)": 56.7, "CCSD(T)": 51.8, "ωB97M-V in C-PCM": 40.3}, "energy_without_thermal_terms_by_ωB97M-V_kJ_per_mol": 8.3, "centre": "Si2", "centre's_charge": 2.12, "centre's_neighbours": [{"atoms": "Si2–N5", "group": "NH₂(Si), which leaves", "length_ang": 1.756, "bond_order": 0.65, "charge": -1.01, "hydrogen_bonds_accepted": 0}, {"atoms": "Si2–F1", "group": "F", "length_ang": 1.572, "bond_order": 0.69, "charge": -0.55, "hydrogen_bonds_accepted": 0, "angle_from_the_leaving_atom": 112}, {"atoms": "Si2–F3", "group": "F", "length_ang": 1.581, "bond_order": 0.67, "charge": -0.56, "hydrogen_bonds_accepted": 0, "angle_from_the_leaving_atom": 106}, {"atoms": "Si2–F4", "group": "F", "length_ang": 1.572, "bond_order": 0.7, "charge": -0.54, "hydrogen_bonds_accepted": 0, "angle_from_the_leaving_atom": 112}, {"atoms": "Si2–O7", "group": "OH₂", "length_ang": 2.828, "bond_order": 0.07, "charge": -0.77, "hydrogen_bonds_accepted": 1, "angle_from_the_leaving_atom": 68}]}, {"point": "intermediate 1", "what": "an adduct", "molecules": "Si₂H₇NOF₃⁺ + H₂O", "free_energy_at_25_C_kJ_per_mol": {"ωB97M-V": 8.4, "PBE0-D3(BJ)": 10.1, "r²SCAN-D4": 7.1, "LC-ωPBE-D3(BJ)": 7.4, "CCSD(T)": 8.3, "ωB97M-V in C-PCM": -0.3}, "energy_without_thermal_terms_by_ωB97M-V_kJ_per_mol": -53.9, "centre": "Si2", "centre's_charge": 2.05, "centre's_neighbours": [{"atoms": "Si2–N5", "group": "NH₂(Si), which leaves", "length_ang": 1.906, "bond_order": 0.5, "charge": -0.94, "hydrogen_bonds_accepted": 0}, {"atoms": "Si2–F1", "group": "F", "length_ang": 1.609, "bond_order": 0.62, "charge": -0.58, "hydrogen_bonds_accepted": 0, "angle_from_the_leaving_atom": 91}, {"atoms": "Si2–F3", "group": "F", "length_ang": 1.609, "bond_order": 0.63, "charge": -0.58, "hydrogen_bonds_accepted": 0, "angle_from_the_leaving_atom": 90}, {"atoms": "Si2–F4", "group": "F", "length_ang": 1.612, "bond_order": 0.61, "charge": -0.58, "hydrogen_bonds_accepted": 0, "angle_from_the_leaving_atom": 89}, {"atoms": "Si2–O8", "group": "OH₂", "length_ang": 1.792, "bond_order": 0.5, "charge": -0.7, "hydrogen_bonds_accepted": 0, "angle_from_the_leaving_atom": 176}], "imaginary_modes_counted_as_real_per_cm": ["31i"]}, {"point": "saddle 2", "what": "Between the two ends of its descents, H14 moves from O8 to O7.", "unstable_mode_per_cm": "156i", "that_mode_mostly_changes": ["O7–H14", "O8–H14"], "free_energy_at_25_C_kJ_per_mol": {"ωB97M-V": 31.2, "PBE0-D3(BJ)": 30.1, "r²SCAN-D4": 28.4, "LC-ωPBE-D3(BJ)": 26.9, "CCSD(T)": 34.6, "ωB97M-V in C-PCM": 29.6}, "energy_without_thermal_terms_by_ωB97M-V_kJ_per_mol": -29.1, "centre": "Si2", "centre's_charge": 2.04, "centre's_neighbours": [{"atoms": "Si2–N5", "group": "NH₂(Si), which leaves", "length_ang": 1.878, "bond_order": 0.52, "charge": -0.95, "hydrogen_bonds_accepted": 0}, {"atoms": "Si2–F1", "group": "F", "length_ang": 1.647, "bond_order": 0.58, "charge": -0.6, "hydrogen_bonds_accepted": 0, "angle_from_the_leaving_atom": 86}, {"atoms": "Si2–F3", "group": "F", "length_ang": 1.632, "bond_order": 0.62, "charge": -0.59, "hydrogen_bonds_accepted": 0, "angle_from_the_leaving_atom": 145}, {"atoms": "Si2–F4", "group": "F", "length_ang": 1.603, "bond_order": 0.63, "charge": -0.58, "hydrogen_bonds_accepted": 0, "angle_from_the_leaving_atom": 105}, {"atoms": "Si2–O8", "group": "OH₂", "length_ang": 1.77, "bond_order": 0.52, "charge": -0.75, "hydrogen_bonds_accepted": 0, "angle_from_the_leaving_atom": 85}], "other_changing_bonds": [{"atoms": "O7–H14", "length_ang": 1.275, "bond_order": 0.35}, {"atoms": "O8–H14", "length_ang": 1.146, "bond_order": 0.47}]}, {"point": "intermediate 2", "what": "an adduct", "molecules": "Si₂H₆NOF₃ + H₃O⁺", "free_energy_at_25_C_kJ_per_mol": {"ωB97M-V": 13.8, "PBE0-D3(BJ)": 15.6, "r²SCAN-D4": 13.1, "LC-ωPBE-D3(BJ)": 11.8, "CCSD(T)": 15.5, "ωB97M-V in C-PCM": 20.1}, "energy_without_thermal_terms_by_ωB97M-V_kJ_per_mol": -55.7, "centre": "Si2", "centre's_charge": 2.03, "centre's_neighbours": [{"atoms": "Si2–N5", "group": "NH₂(Si), which leaves", "length_ang": 1.945, "bond_order": 0.46, "charge": -0.94, "hydrogen_bonds_accepted": 0}, {"atoms": "Si2–F1", "group": "F", "length_ang": 1.626, "bond_order": 0.6, "charge": -0.58, "hydrogen_bonds_accepted": 0, "angle_from_the_leaving_atom": 87}, {"atoms": "Si2–F3", "group": "F", "length_ang": 1.659, "bond_order": 0.57, "charge": -0.62, "hydrogen_bonds_accepted": 0, "angle_from_the_leaving_atom": 180}, {"atoms": "Si2–F4", "group": "F", "length_ang": 1.622, "bond_order": 0.61, "charge": -0.59, "hydrogen_bonds_accepted": 0, "angle_from_the_leaving_atom": 88}, {"atoms": "Si2–O7", "group": "OH", "length_ang": 1.675, "bond_order": 0.67, "charge": -0.83, "hydrogen_bonds_accepted": 1, "angle_from_the_leaving_atom": 88}]}, {"point": "saddle 3", "what": "Between the two ends of its descents, Si2–N5 breaks, H13 moves from O8 to O7 and H14 moves from O7 to N5.", "unstable_mode_per_cm": "97i", "that_mode_mostly_changes": ["Si2–N5", "N5–H14"], "free_energy_at_25_C_kJ_per_mol": {"ωB97M-V": 41.2, "PBE0-D3(BJ)": 46.4, "r²SCAN-D4": 42.0, "LC-ωPBE-D3(BJ)": 48.3, "CCSD(T)": 40.2, "ωB97M-V in C-PCM": 43.4}, "energy_without_thermal_terms_by_ωB97M-V_kJ_per_mol": -15.9, "centre": "Si2", "centre's_charge": 2.14, "centre's_neighbours": [{"atoms": "Si2–N5", "group": "NH₂(Si), which leaves", "length_ang": 2.96, "bond_order": 0.07, "charge": -1.02, "hydrogen_bonds_accepted": 0}, {"atoms": "Si2–F1", "group": "F", "length_ang": 1.58, "bond_order": 0.67, "charge": -0.56, "hydrogen_bonds_accepted": 0, "angle_from_the_leaving_atom": 75}, {"atoms": "Si2–F3", "group": "F", "length_ang": 1.587, "bond_order": 0.66, "charge": -0.57, "hydrogen_bonds_accepted": 0, "angle_from_the_leaving_atom": 175}, {"atoms": "Si2–F4", "group": "F", "length_ang": 1.581, "bond_order": 0.67, "charge": -0.56, "hydrogen_bonds_accepted": 0, "angle_from_the_leaving_atom": 78}, {"atoms": "Si2–O7", "group": "OH", "length_ang": 1.618, "bond_order": 0.74, "charge": -0.84, "hydrogen_bonds_accepted": 1, "angle_from_the_leaving_atom": 71}], "other_changing_bonds": [{"atoms": "N5–H14", "length_ang": 2.199, "bond_order": 0}, {"atoms": "O7–H13", "length_ang": 1.538, "bond_order": 0.16}, {"atoms": "O8–H13", "length_ang": 1.027, "bond_order": 0.64}]}, {"point": "the products' complex", "molecules": "SiHOF₃ + SiH₆N⁺ + H₂O", "free_energy_at_25_C_kJ_per_mol": {"ωB97M-V": -43.8, "PBE0-D3(BJ)": -44.4, "r²SCAN-D4": -44.0, "LC-ωPBE-D3(BJ)": -42.9, "CCSD(T)": -48.9, "ωB97M-V in C-PCM": -56.3}, "energy_without_thermal_terms_by_ωB97M-V_kJ_per_mol": -102.3, "centre": "Si2", "centre's_charge": 2.14, "centre's_neighbours": [{"atoms": "Si2–N5", "group": "NH₃(Si), which leaves", "length_ang": 4.174, "bond_order": 0, "charge": -0.78, "hydrogen_bonds_accepted": 0}, {"atoms": "Si2–F1", "group": "F", "length_ang": 1.589, "bond_order": 0.65, "charge": -0.57, "hydrogen_bonds_accepted": 0}, {"atoms": "Si2–F3", "group": "F", "length_ang": 1.586, "bond_order": 0.66, "charge": -0.57, "hydrogen_bonds_accepted": 0}, {"atoms": "Si2–F4", "group": "F", "length_ang": 1.592, "bond_order": 0.65, "charge": -0.57, "hydrogen_bonds_accepted": 0}, {"atoms": "Si2–O8", "group": "OH", "length_ang": 1.582, "bond_order": 0.86, "charge": -0.93, "hydrogen_bonds_accepted": 0}]}], "barrier": {"at_25_C_kJ_per_mol": {"ωB97M-V": 54.7, "PBE0-D3(BJ)": 55.3, "r²SCAN-D4": 57.2, "LC-ωPBE-D3(BJ)": 56.7, "CCSD(T)": 51.8, "ωB97M-V in C-PCM": 51.0}, "range_over_the_methods_kJ_per_mol": 6.2, "that_range_as_percent_of_ωB97M-V's_barrier": 11, "by_ωB97M-V_it_runs": "from the separate reactants to saddle 1", "its_parts_by_ωB97M-V_kJ_per_mol": {"energy_in_a_vacuum": -92.0, "the_continuum": 100.3, "zero_point_energy": 8.1, "thermal_enthalpy": 3.9, "minus_T_times_entropy": 34.4}, "the_same_rise_by_the_structures'_B3LYP-D4_kJ_per_mol": 52.8}, "rates": [{"celsius": 25, "barrier_by_ωB97M-V_kJ_per_mol": 54.7, "log10_of_the_rate_per_second_with_1_mol_per_L_of_etchant": {"ωB97M-V": 3.2, "PBE0-D3(BJ)": 3.1, "r²SCAN-D4": 2.8, "LC-ωPBE-D3(BJ)": 2.9, "CCSD(T)": 3.7, "ωB97M-V in C-PCM": 3.9}, "log10_of_the_dilute_rate_constant_from_the_separate_reactants_by_ωB97M-V_L_per_mol_s": 3.2}, {"celsius": 80, "barrier_by_ωB97M-V_kJ_per_mol": 61.7, "log10_of_the_rate_per_second_with_1_mol_per_L_of_etchant": {"ωB97M-V": 3.7, "PBE0-D3(BJ)": 3.7, "r²SCAN-D4": 3.4, "LC-ωPBE-D3(BJ)": 3.4, "CCSD(T)": 4.2, "ωB97M-V in C-PCM": 5.2}}, {"celsius": 160, "barrier_by_ωB97M-V_kJ_per_mol": 71.8, "log10_of_the_rate_per_second_with_1_mol_per_L_of_etchant": {"ωB97M-V": 4.3, "PBE0-D3(BJ)": 4.2, "r²SCAN-D4": 4.0, "LC-ωPBE-D3(BJ)": 4.1, "CCSD(T)": 4.7, "ωB97M-V in C-PCM": 5.3}}], "other_minima": [{"point": "intermediate 3", "what": "an adduct", "molecules": "Si₂H₉NO₂F₃⁺", "free_energy_at_25_C_kJ_per_mol": {"ωB97M-V": -5.0, "PBE0-D3(BJ)": 6.5, "r²SCAN-D4": 0.9, "LC-ωPBE-D3(BJ)": -4.5, "CCSD(T)": -1.2, "ωB97M-V in C-PCM": -7.6}, "energy_without_thermal_terms_by_ωB97M-V_kJ_per_mol": -80.4, "centre": "Si2", "centre's_charge": 1.98, "centre's_neighbours": [{"atoms": "Si2–N5", "group": "NH₂(Si), which leaves", "length_ang": 1.899, "bond_order": 0.5, "charge": -0.93, "hydrogen_bonds_accepted": 0}, {"atoms": "Si2–F1", "group": "F", "length_ang": 1.649, "bond_order": 0.55, "charge": -0.62, "hydrogen_bonds_accepted": 0, "angle_from_the_leaving_atom": 92}, {"atoms": "Si2–F3", "group": "F", "length_ang": 1.647, "bond_order": 0.57, "charge": -0.61, "hydrogen_bonds_accepted": 0, "angle_from_the_leaving_atom": 92}, {"atoms": "Si2–F4", "group": "F", "length_ang": 1.655, "bond_order": 0.54, "charge": -0.61, "hydrogen_bonds_accepted": 0, "angle_from_the_leaving_atom": 93}, {"atoms": "Si2–O7", "group": "OH₂", "length_ang": 1.874, "bond_order": 0.42, "charge": -0.65, "hydrogen_bonds_accepted": 0, "angle_from_the_leaving_atom": 177}, {"atoms": "Si2–O8", "group": "OH₂", "length_ang": 1.905, "bond_order": 0.38, "charge": -0.67, "hydrogen_bonds_accepted": 0, "angle_from_the_leaving_atom": 88}]}], "net_reaction": {"about": "That bond's reaction with the neutral reagent, between separate molecules in the continuum with no explicit water, each at 1 mol/L but for water, which is pure. Against eight measured equilibria, ωB97M-V's net reactions are 28 kJ/mol (109%) too favourable for the four in which HF replaces a borate's OH, and 6 (47%) off on average for the rest.", "smiles": "F[Si](F)(F)N[SiH3] + O >> N[SiH3] + O[Si](F)(F)F", "free_energy_at_25_C_kJ_per_mol": {"ωB97M-V": -30.4, "PBE0-D3(BJ)": -28.5, "r²SCAN-D4": -34.3, "LC-ωPBE-D3(BJ)": -26.5, "CCSD(T)": -30.7, "ωB97M-V in C-PCM": -35.9}, "energy_without_thermal_terms_by_ωB97M-V_kJ_per_mol": -14.7}, "other_saddles_or_held_points": {"about": "These are the structures' own B3LYP-D4 energies, with no thermal terms, above the reactants' complex. None is on the paths above.", "list": [{"between": ["intermediate 3", "intermediate 1"], "is_a_saddle": true, "energy_kJ_per_mol": -1.9, "changing_bonds_ang": ["Si–O 2.99"]}, {"between": ["the reactants' complex", "an adduct"], "is_a_saddle": true, "energy_kJ_per_mol": 34.5, "changing_bonds_ang": ["Si–O 2.15"]}, {"between": ["intermediate 1", "an adduct"], "is_a_saddle": true, "energy_kJ_per_mol": 43.7, "changing_bonds_ang": ["N–H 2.85"]}]}, "starts_in_the_search": 10166, "series": ["Si–NHSiH₃, with NH₂ or F on the centre, in which what changes is the number of F groups on the centre", "Si–NHSiH₃, with OH or F on the centre, in which what changes is the number of F groups on the centre", "SiF–NHSiH₃, with F or NHSiH₃ on the centre, in which what changes is the number of NHSiH₃ groups on the centre", "SiF₃ bound to N, in which what changes is the group that leaves", "SiF₃ bound to SiH₃ through a bridge, in which what changes is the bridge", "SiF₃–NHSiH₃ with each etchant"], "structures_ang": {"the separate cluster": ["F -2.493 -0.786 0.443", "Si -0.960 -1.150 0.191", "F -0.866 -1.523 -1.352", "F -0.737 -2.488 1.025", "N 0.131 0.044 0.590", "Si 0.981 1.204 -0.412", "H 0.312 0.137 1.595", "H 0.671 2.580 0.040", "H 0.517 0.998 -1.800", "H 2.444 0.985 -0.320"], "the reactants' complex": ["F 2.419 -1.266 -0.241", "Si 1.352 -0.647 -1.245", "F 1.960 -0.908 -2.694", "F 0.049 -1.569 -1.186", "N 0.984 0.935 -0.881", "Si -0.502 1.840 -1.109", "O 0.050 -0.381 2.409", "O -1.820 -1.100 1.062", "H 1.768 1.482 -0.510", "H -1.037 2.284 0.199", "H -0.243 3.028 -1.956", "H -1.457 0.927 -1.774", "H -0.872 -0.757 1.727", "H 0.410 0.452 2.055", "H 0.778 -1.028 2.379", "H -2.335 -1.781 1.531", "H -1.504 -1.509 0.234"], "saddle 1": ["F -0.524 -1.703 1.969", "Si 0.561 -0.869 1.195", "F 1.292 0.039 2.264", "F 1.658 -1.782 0.535", "N -0.166 0.233 0.037", "Si -1.326 1.572 0.587", "O -0.833 -2.258 -0.836", "O 1.684 1.572 -1.354", "H -0.643 -0.394 -0.650", "H -0.482 2.513 1.341", "H -2.337 0.899 1.423", "H -1.862 2.124 -0.668", "H -1.679 -2.707 -0.682", "H 0.621 0.726 -0.531", "H -0.398 -2.761 -1.543", "H 2.535 1.652 -0.890", "H 1.899 1.143 -2.199"], "intermediate 1": ["F 1.246 0.260 -0.942", "Si -0.311 -0.077 -0.721", "F -1.233 -0.146 -2.039", "F -0.833 -0.320 0.785", "N -0.710 1.778 -0.535", "Si -0.157 2.637 0.992", "O 1.053 -3.076 1.016", "O -0.041 -1.844 -0.843", "H -0.332 2.267 -1.360", "H -0.053 4.067 0.646", "H 1.147 2.051 1.352", "H -1.199 2.375 1.999", "H 1.944 -3.387 0.783", "H 0.555 -3.876 1.258", "H 0.437 -2.390 -0.064", "H 0.215 -2.222 -1.703", "H -1.730 1.903 -0.623"], "saddle 2": ["F 1.169 2.515 -0.619", "Si -0.114 1.485 -0.534", "F -0.970 2.615 0.274", "F -0.581 1.468 -2.068", "N 1.154 0.108 -0.386", "Si 1.671 -0.297 1.345", "O -1.579 -1.976 -0.630", "O -1.244 0.297 0.132", "H 1.984 0.380 -0.930", "H 3.125 -0.529 1.297", "H 1.305 0.897 2.132", "H 0.895 -1.489 1.725", "H -1.852 -2.557 0.101", "H -1.425 -0.777 -0.225", "H 0.816 -0.757 -0.836", "H -2.067 0.644 0.519", "H -2.288 -2.026 -1.296"], "intermediate 2": ["F 0.486 -2.004 0.994", "Si 1.208 -0.860 0.093", "F 2.722 -1.377 0.532", "F 1.466 -1.196 -1.473", "N -0.573 -0.266 -0.414", "Si -1.796 -1.540 -0.883", "O 1.484 0.682 0.687", "O 0.239 2.825 0.885", "H -0.476 0.413 -1.183", "H -1.071 -2.597 -1.610", "H -2.392 -2.024 0.375", "H -2.793 -0.870 -1.741", "H 0.744 1.896 0.788", "H 2.366 0.831 1.070", "H -0.973 0.285 0.358", "H -0.132 3.081 0.018", "H -0.511 2.721 1.504"], "saddle 3": ["F -0.312 2.145 0.382", "Si 0.745 0.996 0.626", "F 2.129 1.729 0.880", "F 0.403 0.247 1.976", "N -1.769 -0.396 -0.087", "Si -2.601 -0.707 1.422", "O 1.032 0.028 -0.638", "O 3.070 -0.239 -2.172", "H -2.162 0.377 -0.630", "H -1.891 -1.808 2.113", "H -4.023 -1.106 1.244", "H -2.560 0.533 2.230", "H 2.264 -0.121 -1.546", "H 0.263 -0.507 -0.920", "H -1.748 -1.212 -0.707", "H 3.337 0.638 -2.515", "H 3.822 -0.598 -1.658"], "the products' complex": ["F -1.852 0.296 3.321", "Si -1.357 -0.630 2.128", "F -2.034 -2.044 2.365", "F -1.996 -0.014 0.807", "N 0.017 0.878 -1.514", "Si -0.044 -0.839 -2.180", "O 1.750 0.879 0.746", "O 0.215 -0.790 2.047", "H -0.901 1.209 -1.181", "H -0.438 -1.684 -1.041", "H 1.324 -1.104 -2.657", "H -1.046 -0.807 -3.260", "H 0.677 0.958 -0.701", "H 2.641 0.537 0.565", "H 1.885 1.733 1.191", "H 0.828 -0.139 1.582", "H 0.332 1.561 -2.218"], "intermediate 3": ["F 0.957 -0.891 -1.704", "Si 0.763 -0.159 -0.239", "F 1.664 1.167 -0.614", "F 0.551 0.272 1.345", "N -0.841 0.694 -0.791", "Si -1.690 1.807 0.386", "O 2.294 -1.085 0.322", "O -0.290 -1.680 0.214", "H -0.621 1.223 -1.647", "H -2.202 0.962 1.478", "H -0.704 2.809 0.825", "H -2.791 2.427 -0.380", "H -1.510 -0.021 -1.108", "H 2.617 -1.851 -0.186", "H 2.445 -1.252 1.270", "H -0.229 -2.494 -0.319", "H -0.412 -1.927 1.148"]}, "run_times": ["search by a learned potential (OrbMol-v2) plus a model of solvation (17 atoms): 824 s on 16 vCPUs (AMD EPYC).", "convergence of saddles, with the descents to their ends, by B3LYP-D4 in C-PCM water, in PySCF, 7 runs (17 atoms): 296 to 737 s each on 8 vCPUs (AMD EPYC, Intel Xeon).", "relaxation of the lowest candidates by B3LYP-D4 in C-PCM water, in PySCF, 8 runs (17 atoms): 26 to 248 s each on 8 vCPUs (AMD EPYC, Intel Xeon).", "vibrations by B3LYP-D4 in C-PCM water, in PySCF, 8 runs (17 atoms): 178 to 264 s each on 16 vCPUs (AMD EPYC, Intel Xeon).", "def2-TZVPD single points in PySCF, in four functionals in SMD water, and in ωB97M-V also in C-PCM and a vacuum, 17 runs (3 to 17 atoms): 18 to 391 s each on 4 vCPUs (AMD EPYC).", "search by a learned potential (OrbMol-v2) plus a model of solvation, 5 runs (3 to 10 atoms): 10 to 213 s each on 4 vCPUs (AMD EPYC).", "relaxation of the lowest candidates by B3LYP-D4 in C-PCM water, in PySCF, 5 runs (3 to 10 atoms): 15 to 163 s each on 4 vCPUs (AMD EPYC).", "vibrations by B3LYP-D4 in C-PCM water, in PySCF, 5 runs (3 to 10 atoms): 7 to 110 s each on 4 vCPUs (AMD EPYC)."]}